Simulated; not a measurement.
{"formula": "Ca2EuI6", "space_group": "C2/m", "property": "relaxed structure and formation energy", "method": {"name": "r²SCAN+rVV10", "program": "our DFT code", "known_error": "On layered crystals in our tests, it missed measured formation enthalpies by 0.08 eV per atom and volumes by 1.9% on average. Its competing phases and elements may have used any of our builds. Put on one zero, their energies agreed within 0.13 meV per atom in nine of ten, but about one magnetic run in fifty ended in another state."}, "notes": ["A learned potential took the relaxation's first steps, and DFT finished it. No distortion of lower symmetry was looked for, except any that an order of spins or orbitals brings, so the crystal may be unstable against one.", "The values with spin–orbit coupling rest on a further run, with no atom moved and the spins started along c. All the others leave it out. In our tests on six compounds, our DFT code and VASP differed by 0.01 eV per atom on average in the coupling's effect on the formation energy.", "The hull is built from a list of measured and predicted phases of these elements, in the same method. Most of those were relaxed by a learned potential and then loosely by DFT, which in a few left the potential's cell as it was.", "A label such as I1 counts that element's sites, in the structure's order.", "Our list of phases has no other structure of this formula, so none was compared.", "r²SCAN can make the volume of a compound of divalent Eu 5% too small.", "With spin–orbit coupling a gap in r²SCAN+rVV10 is usually too narrow, so it needn't be nearer the real one than the gap without.", "r²SCAN+rVV10 can choose the wrong magnetic order, or give one to a crystal that really has none."], "caution": "Some of these results are doubtful; see the notes after them.", "structure": {"cell": {"a": 19.144, "b": 4.527, "c": 8.771, "beta": 100.16}, "sites": [["Ca", "4i", 0.3323, 0, 0.6636], ["Eu", "2a", 0, 0, 0], ["I", "4i", 0.1713, 0, 0.0896], ["I", "4i", 0.1664, 0, 0.5841], ["I", "4i", 0.4986, 0, 0.7382]], "relaxed_in": "r²SCAN+rVV10", "before_relaxation": {"source": "a guess, made by putting other elements into another crystal's structure, and relaxing or resizing it with learned potentials", "space_group": "C2/m", "cell": {"a": 20.163, "b": 4.609, "c": 9.305, "beta": 103.5}, "sites": [["Ca", "4i", 0.332, 0, 0.664], ["Eu", "2a", 0, 0, 0], ["I", "4i", 0.1664, 0, 0.1017], ["I", "4i", 0.1708, 0, 0.5709], ["I", "4i", 0.4928, 0, 0.7507]]}}, "values": {"formation_energy_eV_per_atom": -1.844, "energy_above_hull_meV_per_atom": 7, "cohesive_energy_eV_per_atom": 3.57, "band_gap_eV": 1.07, "gap_is_direct": true, "least_direct_gap_eV": 1.07, "density_g_per_cm3": 4.41, "volume_Å3_per_atom": 41.57, "magnetic_order": "ferromagnetic", "kind_of_order_is_decided_in_this_method": false, "net_moment_μB_per_formula_unit": 7.0, "formation_energy_with_spin_orbit_eV_per_atom": -1.824, "band_gap_with_spin_orbit_eV": 0.83, "dimensions_of_bonding": 2, "is_polar": false, "nearest_neighbours_Å": {"Ca–I": 3.13, "Eu–I": 3.22}, "neighbours": {"Ca": "6 I (1 at 3.13 and 5 at 3.14 Å) [CaI₆ octahedron]", "Eu": "6 I (4 at 3.22 and 2 at 3.23 Å) [EuI₆ octahedron, angles 87 to 93°]", "I1": "2 Ca at 3.14 Å and 1 Eu at 3.23 Å", "I2": "3 Ca (1 at 3.13 and 2 at 3.14 Å)", "I3": "1 Ca at 3.14 Å and 2 Eu at 3.22 Å"}, "lowest_mixture_of_other_formulas": [{"formula": "CaI2", "space_group": "P-3m1", "share_of_atoms": 0.667, "formation_energy_eV_per_atom": -1.849, "structure_is_from": "the Materials Project"}, {"formula": "EuI2", "space_group": "Pnma", "share_of_atoms": 0.333, "formation_energy_eV_per_atom": -1.856, "structure_is_from": "the Materials Project"}], "energy_above_that_mixture_meV_per_atom": 7}, "notes_on_the_results": {"notes": ["Through its 6 I, Ca shares edges with 4 Ca and 2 Eu. Through its 6 I, Eu shares edges with 4 Ca and 2 Eu.", "The strongest bonds, judged by their lengths, form layers, and the shortest contact between those is I–I at 4.19 Å.", "The formation energy is relative to fcc Ca, distorted bcc Eu (antiferromagnetic in r²SCAN+rVV10) and solid I₂.", "The magnetic order is undecided, since the lowest states are too close to rank with confidence.", "The gap depends on the order: in r²SCAN+rVV10 and on the same k-points, another state, with opposed spins and no net moment, has a gap that is 0.09 eV wider.", "The band gap is direct, at the zone-boundary point k = (1, 0, 0). Both edges of the gap belong to the majority spin. The valence bands are as high at the zone-boundary point k = (1, 0, −0.5), to within 0.01 eV. r²SCAN puts europium's filled 4f states too high, so the real gap may be much wider than r²SCAN's. Here k is in the reciprocal axes of the conventional cell."]}, "run_times": {"relaxation_and_ground_state": ["The learned potential PET-OMat, first guess at the structure, which DFT may not use (9 atoms): 8 s on 4 vCPUs (Intel Xeon).", "Our DFT code, r²SCAN+rVV10 single point, 5 runs (9 atoms, spin-polarised): from 19 s (24 k-points, light settings) to 32 s (24 k-points) on 4 vCPUs (Intel Xeon), summing to 2.0 min.", "Our DFT code, r²SCAN+rVV10 single point, 12 runs (spin-polarised, light settings): from 11 s (18 atoms, 12 k-points) to 89 s (36 atoms, 32 k-points) on 16 vCPUs (Intel Xeon), summing to 5.3 min.", "Our DFT code, r²SCAN+rVV10 relaxation, 6 runs (spin-polarised): from 12 s (9 atoms, 24 k-points, 2 steps) to 3.6 min (36 atoms, 64 k-points, 2 steps) on 16 vCPUs (Intel Xeon), summing to 7.3 min.", "Our DFT code, r²SCAN+rVV10 single point with band energies, 3 runs (9 atoms, spin-polarised): from 13 s (25 k-points, bands at 15 k-points) to 69 s (256 k-points, bands at 78 k-points) on 16 vCPUs (Intel Xeon), summing to 2.1 min.", "Our DFT code, r²SCAN+rVV10+SOC single point with band energies, 2 runs (9 atoms, 25 k-points): 32 s (with a search for the band edges over many further k-points) and 42 s (bands at 15 k-points) on 16 vCPUs (Intel Xeon).", "Together these used 4.4 vCPU-hours."]}}